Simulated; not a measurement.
{"formula": "VFe4Ir", "space_group": "C2/m", "property": "electric field gradients and quadrupole couplings", "method": {"name": "r²SCAN", "program": "dft", "known_error": "These runs use the DFT code's usual PAW data, as the ground state did."}, "notes": ["The gradients are for atoms at rest. Vzz is the tensor's principal value of largest size. A coupling is the size of eQVzz/h, for the isotope's tabulated quadrupole moment Q (Stone, IAEA, INDC(NDS)-0833, 2021). A site's number counts its element's sites in the structure's order.", "Spin–orbit coupling is left out, which can move the gradients at and beside Ir. In our tests it moved some heavy elements' by next to nothing, and Bi's in Bi₂Se₃ by over half.", "The gradients are those of the magnetic state, whose order, uneven filling of the orbitals or slight distortion can give a site a gradient or an asymmetry that the structure's symmetry forbids. Where it makes a site's atoms differ, the largest is given. An NQR line leaves out the hyperfine field of that order, which would split it.", "The remaining notes are on the crystal's structure and ground state.", "r²SCAN puts the magnetic metals Cr, Fe and Co too low in energy beside many of their compounds, so one that has been made can seem unstable, most of all where that element is among its competing phases.", "r²SCAN can give a metal moments that are too large, or that the real one lacks, and can choose the wrong order."], "caution": "Some of these results are doubtful; see the notes after them.", "values": {"sites": {"V": {"Vzz_1e21_V_per_m2": 0.17, "asymmetry": 0.36, "isotope": "51V", "quadrupole_coupling_size_MHz": 0.21, "highest_NQR_line_MHz": 0.044}, "Fe1": {"Vzz_1e21_V_per_m2": -1.68, "asymmetry": 0.96}, "Fe2": {"Vzz_1e21_V_per_m2": 1.88, "asymmetry": 0.52}, "Ir": {"Vzz_1e21_V_per_m2": 3.8, "asymmetry": 0.83, "Vzz_axis": "along b", "isotope": "191Ir", "quadrupole_coupling_size_MHz": 75.0, "highest_NQR_line_MHz": 41.6}}}, "structure": {"cell": {"a": 9.351, "b": 2.948, "c": 5.761, "beta": 107.99}, "sites": [["V", "2a", 0, 0, 0], ["Fe", "4i", 0.3288, 0, 0.6682], ["Fe", "4i", 0.3294, 0, 0.161], ["Ir", "2c", 0, 0, 0.5]], "relaxed_in": "r²SCAN", "starting_structure": "a calculated one from the Alexandria database"}, "ground_state": {"method": "r²SCAN", "program": "dft", "energy_above_hull_meV_per_atom": 32, "magnetic_order": "ferrimagnetic"}, "notes_on_the_results": {"notes": ["By Löwdin's projections in the DFT code, Ir's d orbitals hold 8.10 electrons, and dxy + dx²−y² − (dxz + dyz)/2 − dz² is +0.04, with z along the axis of Vzz. These counts move charge from anions to cations, so they compare only between sites with like neighbours, and to about 0.03 electron. A positive imbalance makes Vzz more positive, but uneven p orbitals, which aren't counted, often outweigh it.", "The gradient at Ir is less sure than the known error says.", "At V, Fe1 and Fe2, a coarser mesh of k-points may change the gradient by up to a quarter, or by 0.04 × 10²¹ V/m² where it is small.", "Where the asymmetry is near 1, Vzz's sign and axis say little."]}, "run_times": {"this_property": ["r²SCAN single point with electric field gradients (6 atoms, 5,670 k-points, spin-polarised): 94 s on 16 vCPUs (Intel Xeon).", "r²SCAN single point with electric field gradients on a coarser k-mesh as a check (6 atoms, 2,695 k-points, spin-polarised): 53 s on 16 vCPUs (Intel Xeon).", "r²SCAN single point (6 atoms, 1,152 k-points, spin-polarised): 38 s on 16 vCPUs (AMD EPYC).", "Together these used 49 vCPU-minutes."]}}